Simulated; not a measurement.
{"formula": "GaGeSbSe", "space_group": "P3m1", "property": "Raman spectrum", "method": {"name": "harmonic modes at Γ, from force constants by displacements in r²SCAN+rVV10, and Born charges and Raman tensors by perturbation theory in r²SCAN, with Placzek's formula for a powder's areas at 532 nm and 300 K, off resonance", "program": "The DFT code, with our own scripts for the modes, their symmetries and their areas", "known_error": "In our tests on 40 insulators, half of 110 measured Raman lines were met within 1.4%, and nine in ten within 7%."}, "notes": ["Strongest means of largest area. Widths aren't calculated, and a narrow line may stand taller.", "Only a few kinds of bond are examined in naming a mode's motion, so it may also stretch others.", "Polar modes are given at their transverse frequencies, with only the Raman area that is scattered within about 15 cm⁻¹ of those. Their longitudinal and oblique waves scatter at other frequencies, and are left out of the lines, the total and the shares.", "Stability away from Γ wasn't calculated.", "The values leave out spin–orbit coupling."], "caution": "Some of these results are doubtful; see the notes after them.", "structure": {"cell": {"a": 3.956, "c": 8.052}, "sites": [["Ga", "1a", 0, 0, 0], ["Ge", "1a", 0, 0, 0.3001], ["Sb", "1b", "1/3", "2/3", 0.4577], ["Se", "1c", "2/3", "1/3", 0.8701]], "relaxed_in": "r²SCAN+rVV10", "starting_structure": "a calculated one from the Alexandria database"}, "values": {"lines_allowed_by_symmetry": 6, "strongest_line_cm-1": null, "strongest_line_percent_of_area": null, "strongest_line_efficiency_1e-9_per_cm_per_sr": null, "total_efficiency_1e-9_per_cm_per_sr": null, "lines": [{"frequency_cm-1": 52, "symmetry": "E", "area_percent_of_strongest": null, "kinetic_energy_and_motion": "Se 28%, Ga 28%, Sb 28%"}, {"frequency_cm-1": 119, "symmetry": "A1", "area_percent_of_strongest": null, "kinetic_energy_and_motion": "Se 52%, Sb 39%"}, {"frequency_cm-1": 189, "symmetry": "E", "area_percent_of_strongest": null, "kinetic_energy_and_motion": "Ga 51%, Se 48%; stretches Ga–Se"}, {"frequency_cm-1": 219, "symmetry": "A1", "area_percent_of_strongest": null, "kinetic_energy_and_motion": "Ga 40%, Se 23%, Ge 19%"}, {"frequency_cm-1": 228, "symmetry": "E", "area_percent_of_strongest": null, "kinetic_energy_and_motion": "Ge 63%, Sb 36%"}, {"frequency_cm-1": 296, "symmetry": "A1", "area_percent_of_strongest": null, "kinetic_energy_and_motion": "Ge 56%, Ga 34%; stretches Ga–Ge"}], "optical_modes_by_where_symmetry_allows_them": {"Raman and infrared": "3A1 + 3E"}, "mean_electronic_permittivity": 10.7}, "ground_state": {"method": "r²SCAN+rVV10", "program": "dft", "energy_above_hull_meV_per_atom": 73, "magnetic_order": "none"}, "notes_on_the_results": {"notes": ["In r²SCAN+rVV10 the least direct gap is only 0.55 eV, under our limit of 0.7 eV, below which a response of third order depends strongly on the gap, and may not be converged. So the lines' areas are unsettled, and nothing that rests on them counts as a value.", "By the unsettled areas, the line of largest area, at 119 cm⁻¹ and of symmetry A1, has an efficiency of 33144 × 10⁻⁹ per cm and steradian, and 62% of the area of all the transverse lines. Together, they have 53218 × 10⁻⁹ per cm and steradian.", "In the vibration at 119 cm⁻¹, with the largest move of an atom taken as 0.1 Å, the first-order changes of length include +0.06 Å for Ga–Ge (2.42 Å long), +0.03 Å for Ga–Se (2.51 Å long) and +0.02 Å for Ge–Sb (2.61 Å long).", "With a least direct gap of only 0.55 eV in r²SCAN+rVV10, the Raman strengths are rough, and in our test a gap of 1.2 eV gave ZnO the wrong strongest line. They grow fast as a gap narrows, so any error in the gap shows in them, and a laser of 2.33 eV that is near the real gap, or above it, gives other strengths, by resonance.", "The remaining notes are on the crystal's structure and ground state.", "In r²SCAN+rVV10, a gap as narrow as this crystal's is often half the real one, or less."]}, "run_times": {"this_property": ["r²SCAN+rVV10 finite-difference Γ-point phonons with their ground state (4 atoms, 450 k-points): 20 s on 16 vCPUs (AMD EPYC).", "r²SCAN DFPT permittivity and Born charges with their ground state (4 atoms, 450 k-points, 972-point k-mesh for the density and further k-points of its own for the field's response): 35 s on 16 vCPUs (AMD EPYC).", "r²SCAN DFPT Raman tensors and χ⁽²⁾ with their ground state (4 atoms, 108 k-points, 1,183-point k-mesh for the density and further k-points of its own for the field's response): 97 s on 16 vCPUs (AMD EPYC).", "Together these used 41 vCPU-minutes."]}}